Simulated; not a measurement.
{"material": "amorphous Si₀.₈Zn₀.₂O₁.₈ on monolayer WSe₂", "family": "amorphous insulators on monolayer channels", "design": {"channel": "WSe2", "host": "Si", "guest": "Zn", "share": 0.2, "nitrogen": 0}, "what": "one periodic stack of amorphous Si₀.₈Zn₀.₂O₁.₈ and monolayer WSe₂, with two interfaces", "formula": "W12Zn10H8O94Se24Si40", "method": "A stack is periodic, with one perfect trigonal prismatic sheet of 12 formula units between the two faces of a film of the insulator. The film was melted and quenched alone by the learned potential PET-MAD, with every mass set to 25 u, and four hydrogens on each face, which extra anions balance (two H₂O in an oxide). Restraints kept it within 21 Å, the anions apart, and each hydrogen on an anion near its face. That potential, with D3's dispersion, laid the sheet on the film and set the stack's height. Then r²SCAN+rVV10 relaxed its atoms for up to about eight steps at Γ, and r²SCAN at one other k-point lined up the sheet and the film's middle by the potentials at their atoms. The insulator's edges are medians over 6 cells of the glass alone, which PET-MAD quenched and r²SCAN relaxed. They are from PBE0 with 1/ε∞ of exact exchange, in one snapshot of PET-MAD's zero-point and 300 K vibrations. The sheet is cut from the 2H crystal, as r²SCAN+rVV10 relaxes that. Its edges are the free sheet's in HSE06, each moved as spin–orbit coupling moves r²SCAN's. The code is our DFT code, but for the crystal, the spin–orbit shifts and the glass's ε∞, which are VASP's.", "check_against_measurements": {"summary": "This method failed its check, against 20 barriers for holes by photoemission on MoS₂ and WS₂ of one or more layers. A change of insulator was 1.31 eV off (root mean square), where 0.5 was allowed and predicting no change gives 1.28. The values were 1.0 eV off, and the worst, one each of TiO₂ and ZnO, 2.5 eV. Three changes of channel on silica were 0.95 eV off, against 0.57. Six conduction edges by internal photoemission were from 0.4 eV too low to 1.4 eV too high. These figures are from before hydrogen was tethered to the anions in the melt. The channel's gap, which the barrier for electrons subtracts, is unchecked, as are the density, the permittivity and the bonds.", "properties": {}}, "caveats": ["The barriers rest on the dipoles of the film's faces, which the potential and the assumed amount of hydrogen set, and the standard errors leave that out. The potential feels no long-range field, and nothing keeps a film unpolarised. So a stack's barriers are for the film's middle, between faces whose own can differ by 2 eV. An insulator that is grown on a sheet may meet it quite differently, and its screening of the sheet's gap isn't included.", "A stack has a gap if r²SCAN gives it over 0.3 eV at its one k-point. The others are averaged in, and the mean is unsound if they are the majority.", "By our own rule, a cell is partly crystallised if its cations' strongest Bragg peak is over half a perfect crystal's. Glassy ones have 0.15 to 0.4 of it, and some lie between.", "The hybrid's gaps of these glasses can miss those of real films by about 2 eV either way. Silica's is 9.9 eV against a measured 8.9 (Afanas'ev and Stesmans, 2000).", "The quick quench leaves defects in some films, such as molecules of water, or silicon with under four anions."], "against_photoemission": "This very pair wasn't compared. In the check's SiO₂ on multilayer WSe₂, the insulator's conduction edge over the channel's valence edge is 0.41 eV below one group's measured value. This design may miss by another amount.", "this_stack": {"electron_barrier_ev": 1.453, "hole_barrier_ev": 5.065, "r2scan_gap_at_one_k_point_ev": 2.192}, "mean_of_all_stacks": {"electron_barrier_ev": 1.628, "hole_barrier_ev": 4.891, "percent_with_a_gap": 100.0}, "partly_crystallised": false, "strongest_bragg_peak_of_the_cations": 0.141, "closest_pair_across_without_hydrogen": {"atoms": "Se–Zn", "angstrom": 2.82}, "hydrogens_on_no_anion": 0, "oxygens_with_two_or_more_hydrogens": 1, "silicons_with_under_four_anions": 0, "quench_ps": 14.7, "structure_from_learned_potential": {"lattice_angstrom": [[11.424, 0.0, 0.0], [-5.712, 9.894, 0.0], [0.0, 0.0, 26.842]], "sites_fractional": [["W", 0.149, 0.6602, 0.064], ["Se", 0.8171, 0.3282, 0.0025], ["Se", 0.815, 0.3265, 0.1266], ["W", 0.316, 0.994, 0.0639], ["Se", 0.9825, 0.6619, 0.0028], ["Se", 0.9837, 0.6611, 0.1267], ["W", 0.1487, 0.1603, 0.0652], ["Se", 0.8161, 0.8278, 0.0033], ["Se", 0.8151, 0.8272, 0.1266], ["W", 0.3151, 0.4935, 0.0638], ["Se", 0.9833, 0.1618, 0.0036], ["Se", 0.982, 0.1607, 0.1271], ["W", 0.4829, 0.8268, 0.063], ["Se", 0.1482, 0.4934, 0.002], ["Se", 0.1503, 0.495, 0.1264], ["W", 0.483, 0.3274, 0.0644], ["Se", 0.1484, 0.9942, 0.0026], ["Se", 0.1506, 0.994, 0.1266], ["W", 0.6493, 0.6602, 0.0643], ["Se", 0.3143, 0.3254, 0.003], ["Se", 0.3165, 0.328, 0.1264], ["W", 0.8158, 0.9946, 0.0646], ["Se", 0.4831, 0.659, 0.0016], ["Se", 0.4817, 0.66, 0.1246], ["W", 0.6495, 0.1603, 0.0639], ["Se", 0.3153, 0.827, 0.0016], ["Se", 0.3169, 0.8266, 0.1252], ["W", 0.8168, 0.4943, 0.0648], ["Se", 0.4829, 0.1611, 0.0021], ["Se", 0.483, 0.1605, 0.1257], ["W", 0.9829, 0.8279, 0.0649], ["Se", 0.6509, 0.494, 0.0028], ["Se", 0.6492, 0.4938, 0.1264], ["W", 0.9828, 0.3278, 0.065], ["Se", 0.6502, 0.9944, 0.0013], ["Se", 0.6475, 0.9927, 0.1259], ["Si", 0.4624, 0.4562, 0.8494], ["O", 0.9522, 0.1016, 0.8944], ["Si", 0.2468, 0.7368, 0.3313], ["Si", 0.4512, 0.5743, 0.2675], ["O", 0.925, 0.7136, 0.4643], ["Si", 0.66, 0.6184, 0.7752], ["O", 0.7489, 0.0052, 0.4762], ["O", 0.3944, 0.6027, 0.5735], ["Si", 0.4931, 0.8724, 0.3847], ["Si", 0.1671, 0.0295, 0.7018], ["O", 0.3067, 0.2963, 0.4486], ["O", 0.9238, 0.1469, 0.692], ["O", 0.5204, 0.5849, 0.7484], ["O", 0.3509, 0.5017, 0.8473], ["O", 0.5072, 0.2372, 0.2639], ["O", 0.6184, 0.1207, 0.5544], ["Si", 0.5564, 0.4133, 0.5385], ["O", 0.6489, 0.7292, 0.5815], ["O", 0.5276, 0.2707, 0.5178], ["Si", 0.4006, 0.2374, 0.7661], ["O", 0.435, 0.7438, 0.884], ["O", 0.4645, 0.9489, 0.7751], ["O", 0.286, 0.4987, 0.2741], ["Si", 0.9271, 0.862, 0.7718], ["O", 0.9955, 0.1431, 0.3153], ["O", 0.8294, 0.6925, 0.6258], ["O", 0.1752, 0.5737, 0.8668], ["O", 0.9404, 0.5586, 0.8891], ["O", 0.2247, 0.5906, 0.3483], ["Si", 0.5708, 0.5465, 0.3609], ["O", 0.5371, 0.493, 0.4923], ["O", 0.2649, 0.3919, 0.7308], ["O", 0.5247, 0.8682, 0.5809], ["O", 0.4067, 0.0212, 0.4946], ["O", 0.8905, 0.8428, 0.5461], ["Si", 0.0375, 0.6717, 0.7658], ["Si", 0.6841, 0.1841, 0.3993], ["Si", 0.5783, 0.0185, 0.6013], ["O", 0.1271, 0.5432, 0.4415], ["O", 0.3283, 0.9804, 0.2336], ["O", 0.1661, 0.0825, 0.3559], ["Si", 0.9028, 0.2181, 0.3221], ["O", 0.9056, 0.8465, 0.8948], ["Zn", 0.1408, 0.1659, 0.5962], ["O", 0.9977, 0.6179, 0.7088], ["O", 0.0485, 0.4286, 0.6651], ["Zn", 0.055, 0.3757, 0.5966], ["Si", 0.4433, 0.3267, 0.2819], ["O", 0.8385, 0.1905, 0.3838], ["Zn", 0.1201, 0.2947, 0.6885], ["Si", 0.5275, 0.7421, 0.5568], ["O", 0.4839, 0.4135, 0.9049], ["O", 0.0008, 0.5366, 0.7964], ["O", 0.2096, 0.9777, 0.4331], ["O", 0.2594, 0.1081, 0.7514], ["O", 0.6675, 0.2001, 0.4594], ["O", 0.1803, 0.1683, 0.5301], ["O", 0.9561, 0.8575, 0.388], ["O", 0.7183, 0.9013, 0.8638], ["O", 0.4126, 0.8335, 0.3316], ["O", 0.721, 0.1518, 0.7889], ["Zn", 0.6507, 0.2341, 0.2972], ["Si", 0.804, 0.8042, 0.5977], ["O", 0.9545, 0.9806, 0.811], ["Si", 0.1589, 0.1994, 0.3252], ["Si", 0.0156, 0.5021, 0.8544], ["O", 0.3784, 0.7776, 0.4252], ["O", 0.5438, 0.7628, 0.4973], ["Si", 0.3405, 0.8047, 0.7576], ["O", 0.7548, 0.7831, 0.4542], ["Si", 0.1527, 0.4595, 0.4845], ["O", 0.9657, 0.7497, 0.7943], ["O", 0.054, 0.0831, 0.4409], ["Zn", 0.1546, 0.6694, 0.5573], ["O", 0.2396, 0.7826, 0.6081], ["O", 0.5007, 0.7059, 0.2323], ["Si", 0.9764, 0.7847, 0.519], ["O", 0.0742, 0.2941, 0.4737], ["Si", 0.5646, 0.0925, 0.8019], ["Si", 0.2164, 0.7037, 0.4296], ["O", 0.6121, 0.8417, 0.3995], ["Zn", 0.8155, 0.188, 0.7311], ["O", 0.7087, 0.4941, 0.5599], ["O", 0.681, 0.293, 0.3649], ["O", 0.2045, 0.3434, 0.3538], ["Si", 0.5583, 0.1518, 0.505], ["O", 0.8793, 0.4876, 0.626], ["O", 0.4525, 0.5247, 0.6584], ["Si", 0.1818, 0.4514, 0.321], ["O", 0.2286, 0.9453, 0.6759], ["O", 0.8124, 0.3493, 0.7083], ["Zn", 0.5484, 0.9255, 0.8804], ["O", 0.9683, 0.6613, 0.5539], ["O", 0.3474, 0.8002, 0.6974], ["O", 0.7302, 0.5359, 0.7584], ["Zn", 0.6697, 0.3641, 0.7367], ["O", 0.4595, 0.0119, 0.6357], ["O", 0.5438, 0.0777, 0.861], ["O", 0.1712, 0.7563, 0.3808], ["Si", 0.6639, 0.853, 0.4577], ["O", 0.4466, 0.3947, 0.5796], ["Si", 0.248, 0.9323, 0.4846], ["O", 0.5431, 0.6321, 0.3182], ["O", 0.1939, 0.7886, 0.7705], ["Si", 0.0943, 0.9915, 0.4034], ["Si", 0.8356, 0.7347, 0.4199], ["O", 0.184, 0.7468, 0.2798], ["Si", 0.4172, 0.4615, 0.7136], ["O", 0.3463, 0.6872, 0.7893], ["Si", 0.3292, 0.6316, 0.8469], ["O", 0.7643, 0.7787, 0.7664], ["O", 0.9482, 0.3371, 0.8584], ["O", 0.7281, 0.6182, 0.382], ["O", 0.6125, 0.5834, 0.8345], ["O", 0.0193, 0.3769, 0.3118], ["Si", 0.8617, 0.0826, 0.6372], ["O", 0.5233, 0.201, 0.7748], ["O", 0.0158, 0.9239, 0.7226], ["O", 0.5106, 0.3973, 0.336], ["O", 0.4726, 0.5354, 0.4061], ["O", 0.7755, 0.1714, 0.2874], ["Si", 0.3778, 0.4741, 0.6056], ["O", 0.2755, 0.2368, 0.2833], ["O", 0.8465, 0.9335, 0.6319], ["Zn", 0.8993, 0.1336, 0.4433], ["Si", 0.8866, 0.9585, 0.8663], ["O", 0.558, 0.0334, 0.3881], ["Si", 0.9403, 0.4734, 0.6797], ["O", 0.7127, 0.0686, 0.6355], ["O", 0.1022, 0.4881, 0.5371], ["O", 0.1585, 0.1345, 0.6642], ["O", 0.2036, 0.77, 0.4824], ["O", 0.3107, 0.5055, 0.4825], ["Zn", 0.9196, 0.7019, 0.8772], ["O", 0.1308, 0.9105, 0.5237], ["Si", 0.8407, 0.579, 0.5935], ["O", 0.9624, 0.178, 0.5942], ["Si", 0.3148, 0.8797, 0.6531], ["O", 0.2199, 0.3673, 0.6133], ["O", 0.4656, 0.3428, 0.7189], ["O", 0.4043, 0.32, 0.8151], ["Si", 0.1629, 0.21, 0.477], ["Si", 0.4095, 0.4583, 0.457], ["O", 0.4775, 0.4566, 0.2451], ["H", 0.3887, 0.0723, 0.2463], ["H", 0.2362, 0.834, 0.2618], ["H", 0.3727, 0.973, 0.2042], ["H", 0.5347, 0.7888, 0.2508], ["H", 0.9613, 0.1835, 0.8795], ["H", 0.4261, 0.3205, 0.9139], ["H", 0.6671, 0.8041, 0.8589], ["H", 0.8632, 0.2844, 0.8406]]}, "structure_after_r2scan": {"lattice_angstrom": [[11.424, 0.0, 0.0], [-5.712, 9.894, 0.0], [0.0, 0.0, 26.842]], "sites_fractional": [["W", 0.0968, 0.6468, 0.0586], ["Se", 0.764, 0.3153, 0.9965], ["Se", 0.7609, 0.3115, 0.1216], ["W", 0.2627, 0.9802, 0.0585], ["Se", 0.9285, 0.6485, 0.9981], ["Se", 0.9309, 0.6477, 0.1214], ["W", 0.096, 0.1467, 0.0596], ["Se", 0.762, 0.8129, 0.9976], ["Se", 0.7625, 0.8147, 0.1221], ["W", 0.2616, 0.4796, 0.0588], ["Se", 0.9296, 0.1486, 0.9979], ["Se", 0.9287, 0.1467, 0.1217], ["W", 0.4285, 0.8122, 0.0574], ["Se", 0.0951, 0.4793, 0.9965], ["Se", 0.0963, 0.481, 0.1214], ["W", 0.4304, 0.315, 0.0592], ["Se", 0.0954, 0.9808, 0.9969], ["Se", 0.0976, 0.9809, 0.1218], ["W", 0.596, 0.6472, 0.06], ["Se", 0.2616, 0.3125, 0.9972], ["Se", 0.2633, 0.3143, 0.1215], ["W", 0.7625, 0.98, 0.059], ["Se", 0.4294, 0.6438, 0.9964], ["Se", 0.4268, 0.6468, 0.1204], ["W", 0.5965, 0.1472, 0.0579], ["Se", 0.2616, 0.8135, 0.9956], ["Se", 0.2638, 0.8131, 0.1202], ["W", 0.7627, 0.4797, 0.06], ["Se", 0.4291, 0.148, 0.9964], ["Se", 0.4307, 0.1475, 0.1204], ["W", 0.9296, 0.8154, 0.0598], ["Se", 0.599, 0.4828, 0.9982], ["Se", 0.5962, 0.4806, 0.1223], ["W", 0.9289, 0.3142, 0.0596], ["Se", 0.5967, 0.9792, 0.995], ["Se", 0.594, 0.979, 0.1199], ["Si", 0.4629, 0.4471, 0.8489], ["O", 0.9923, 0.1036, 0.8943], ["Si", 0.262, 0.7402, 0.3323], ["Si", 0.47, 0.5738, 0.2669], ["O", 0.9343, 0.7176, 0.4677], ["Si", 0.6675, 0.6032, 0.7768], ["O", 0.7622, 0.0115, 0.4781], ["O", 0.4029, 0.6116, 0.5746], ["Si", 0.5074, 0.883, 0.3862], ["Si", 0.1705, 0.025, 0.7019], ["O", 0.3206, 0.3015, 0.4491], ["O", 0.9341, 0.1473, 0.6944], ["O", 0.5303, 0.5787, 0.7504], ["O", 0.3653, 0.5097, 0.8488], ["O", 0.5184, 0.2332, 0.2688], ["O", 0.6312, 0.1279, 0.5562], ["Si", 0.5696, 0.4209, 0.5392], ["O", 0.6581, 0.7288, 0.5807], ["O", 0.5373, 0.2756, 0.5199], ["Si", 0.4017, 0.238, 0.7633], ["O", 0.4617, 0.7584, 0.8822], ["O", 0.4831, 0.9576, 0.7734], ["O", 0.3055, 0.5039, 0.2751], ["Si", 0.9347, 0.8531, 0.7721], ["O", 0.0101, 0.1492, 0.319], ["O", 0.8362, 0.694, 0.628], ["O", 0.1979, 0.5912, 0.866], ["O", 0.955, 0.5549, 0.8888], ["O", 0.2488, 0.5978, 0.3503], ["Si", 0.5829, 0.5499, 0.362], ["O", 0.552, 0.4984, 0.4917], ["O", 0.2682, 0.4079, 0.7307], ["O", 0.5436, 0.8775, 0.5836], ["O", 0.4185, 0.0258, 0.4967], ["O", 0.9037, 0.849, 0.5494], ["Si", 0.0558, 0.6739, 0.7662], ["Si", 0.7014, 0.1947, 0.4015], ["Si", 0.5916, 0.0271, 0.6036], ["O", 0.1435, 0.5488, 0.4422], ["O", 0.3501, 0.9742, 0.2347], ["O", 0.1783, 0.0857, 0.3587], ["Si", 0.9212, 0.228, 0.3252], ["O", 0.9086, 0.8387, 0.8948], ["Zn", 0.1543, 0.1688, 0.5972], ["O", 0.0164, 0.623, 0.7088], ["O", 0.0635, 0.4348, 0.6628], ["Zn", 0.0646, 0.3742, 0.596], ["Si", 0.4553, 0.3244, 0.2851], ["O", 0.8563, 0.2015, 0.3871], ["Zn", 0.1291, 0.2975, 0.689], ["Si", 0.5387, 0.749, 0.5583], ["O", 0.4721, 0.3865, 0.9024], ["O", 0.0175, 0.5369, 0.7961], ["O", 0.2208, 0.9795, 0.4352], ["O", 0.262, 0.1019, 0.7512], ["O", 0.6793, 0.2066, 0.4616], ["O", 0.1969, 0.1738, 0.5312], ["O", 0.9666, 0.8606, 0.3908], ["O", 0.7421, 0.925, 0.8665], ["O", 0.4265, 0.8438, 0.3335], ["O", 0.7292, 0.1893, 0.7889], ["Zn", 0.6669, 0.2399, 0.3], ["Si", 0.811, 0.8054, 0.5997], ["O", 0.9621, 0.9732, 0.8105], ["Si", 0.1731, 0.2033, 0.3277], ["Si", 0.038, 0.5074, 0.8543], ["O", 0.3928, 0.7917, 0.4273], ["O", 0.5535, 0.7712, 0.4987], ["Si", 0.3591, 0.8104, 0.7573], ["O", 0.7647, 0.7878, 0.4565], ["Si", 0.1669, 0.4646, 0.4854], ["O", 0.9804, 0.747, 0.7935], ["O", 0.0668, 0.0869, 0.4432], ["Zn", 0.1655, 0.6692, 0.5593], ["O", 0.2568, 0.7904, 0.6066], ["O", 0.5246, 0.6961, 0.2274], ["Si", 0.988, 0.7894, 0.5222], ["O", 0.0892, 0.2991, 0.4751], ["Si", 0.5668, 0.0974, 0.8037], ["Si", 0.2301, 0.71, 0.4308], ["O", 0.6243, 0.8492, 0.4013], ["Zn", 0.8275, 0.1895, 0.7333], ["O", 0.7224, 0.4998, 0.56], ["O", 0.702, 0.3061, 0.3674], ["O", 0.2228, 0.3492, 0.3556], ["Si", 0.5694, 0.1577, 0.5071], ["O", 0.8858, 0.4883, 0.6281], ["O", 0.4589, 0.534, 0.6597], ["Si", 0.2028, 0.4585, 0.3223], ["O", 0.2339, 0.9427, 0.6754], ["O", 0.837, 0.3539, 0.711], ["Zn", 0.5675, 0.9419, 0.891], ["O", 0.9807, 0.6668, 0.5573], ["O", 0.3621, 0.8054, 0.6969], ["O", 0.7337, 0.5181, 0.7582], ["Zn", 0.7184, 0.3522, 0.7616], ["O", 0.4699, 0.0186, 0.6365], ["O", 0.5513, 0.0811, 0.8624], ["O", 0.1824, 0.757, 0.3813], ["Si", 0.6752, 0.8594, 0.4595], ["O", 0.462, 0.4082, 0.5801], ["Si", 0.2596, 0.9355, 0.487], ["O", 0.5614, 0.6353, 0.3179], ["O", 0.212, 0.7915, 0.7713], ["Si", 0.1055, 0.9941, 0.4059], ["Si", 0.8455, 0.7379, 0.4229], ["O", 0.1985, 0.7439, 0.2804], ["Si", 0.4203, 0.464, 0.7144], ["O", 0.3697, 0.6956, 0.7886], ["Si", 0.3519, 0.644, 0.8469], ["O", 0.7722, 0.7639, 0.7678], ["O", 0.9781, 0.3433, 0.8583], ["O", 0.7388, 0.6206, 0.385], ["O", 0.6187, 0.5635, 0.8355], ["O", 0.0396, 0.3854, 0.3144], ["Si", 0.8706, 0.0846, 0.6395], ["O", 0.5211, 0.2015, 0.7772], ["O", 0.0188, 0.9179, 0.7218], ["O", 0.5212, 0.3982, 0.3392], ["O", 0.4835, 0.5429, 0.4065], ["O", 0.7932, 0.1806, 0.291], ["Si", 0.3886, 0.4828, 0.6065], ["O", 0.2874, 0.2362, 0.2856], ["O", 0.8461, 0.9322, 0.6343], ["Zn", 0.9136, 0.1396, 0.4458], ["Si", 0.9045, 0.9599, 0.8672], ["O", 0.5763, 0.0447, 0.3888], ["Si", 0.9555, 0.4776, 0.6803], ["O", 0.7257, 0.0799, 0.638], ["O", 0.1123, 0.4905, 0.5375], ["O", 0.1626, 0.132, 0.6648], ["O", 0.2144, 0.7731, 0.484], ["O", 0.3248, 0.5101, 0.4842], ["Zn", 0.9323, 0.6978, 0.8862], ["O", 0.1428, 0.9148, 0.5261], ["Si", 0.8504, 0.582, 0.5958], ["O", 0.9728, 0.1768, 0.5962], ["Si", 0.3264, 0.8838, 0.6533], ["O", 0.2316, 0.37, 0.6118], ["O", 0.4526, 0.3368, 0.7153], ["O", 0.3951, 0.3179, 0.8113], ["Si", 0.1781, 0.2153, 0.4782], ["Si", 0.4229, 0.4638, 0.4573], ["O", 0.492, 0.4513, 0.2474], ["H", 0.4058, 0.0667, 0.2476], ["H", 0.2517, 0.8283, 0.2607], ["H", 0.3338, 0.9879, 0.2002], ["H", 0.5688, 0.7854, 0.2415], ["H", 0.0004, 0.1867, 0.8814], ["H", 0.3953, 0.3008, 0.9114], ["H", 0.6808, 0.8295, 0.8603], ["H", 0.887, 0.2878, 0.8455]]}, "definitions": "The barrier for holes is the channel's valence edge less the insulator's, and that for electrons is the insulator's conduction edge less the channel's. By our own rule, the glass's valence edge passes over one filled level for every 20 anions, which in oxides usually puts it 0.2 to 0.7 eV under the highest, and with nitrogen can put it further. Its conduction edge passes over up to as many empty levels that are spread over fewer than ten atoms.", "run_times": ["r²SCAN and HSE06 on the channel in our DFT code, 2 runs (3 to 12 atoms): 24 to 45 s each on 16 vCPUs (AMD EPYC, Intel Xeon).", "melt, quench and vibrations of the glass with PET-MAD, 6 runs (112 atoms): 1,899 to 2,480 s each on 4 vCPUs (AMD EPYC).", "r²SCAN relaxation of the glass in our DFT code, 6 runs (112 atoms): 128 to 332 s each on 16 vCPUs (AMD EPYC).", "levels of the glass in our DFT code, once with HSE06 and twice with dielectric-dependent PBE0, 6 runs (112 atoms): 210 to 525 s each on 16 vCPUs (AMD EPYC, Intel Xeon).", "melt and quench of the film with PET-MAD, 16 runs (152 atoms): 908 to 1,952 s each on 4 vCPUs (AMD EPYC, Intel Xeon).", "relaxation of the sheet on the film with PET-MAD and D3, 16 runs (188 atoms): 293 to 1,693 s each on 4 vCPUs (AMD EPYC, Intel Xeon).", "r²SCAN+rVV10 relaxation of the stack in our DFT code, 16 runs (188 atoms): 81 to 198 s each on 16 vCPUs (AMD EPYC, Intel Xeon)."]}